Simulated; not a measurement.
{"series": "recombinative desorption, as the crystal changes (reaction: Cl* + H* → HCl(g); face: (001)-2×1; cover of the other sites: none; site: neighbouring atoms of two dimers in one row)", "what_changes": "the crystal", "about": "These values are gathered from the members' own records, and the series may have further members that aren't given here. A pair of members is compared in the methods that have both. The methods disagree on it if two put it in opposite orders, each by more than any stated margin, and it's otherwise too close to tell if one is within that margin. Signs are counted likewise. A percentage is null where the mean size is within the margin. Agreement between methods doesn't show that they're right.", "quantities": [{"quantity": "the barrier from the lowest earlier minimum on the surface to the saddle, in eV", "methods_and_checks": ["Plane-wave PAW DFT on slabs in the DFT code, with no zero-point terms. A learned potential proposed the structures, r²SCAN+rVV10 converged them, and any other method is a single point on those. This sort of step missed our check against measurements. Against 6 measured barriers to the desorption of H₂ from Si, Ge and diamond, and of HCl and HBr from Ge, with zero-point terms added and the lowest of our mechanisms for each, r²SCAN+rVV10 was off by 0.33 eV on average (15% of their mean size), and too high in 4. On the same structures the error was 0.34 eV (15%) in HSE06-D3(BJ), 0.43 eV (19%) in rev-vdW-DF2, 0.49 eV (21%) in RPBE. Of 8 differences over 0.3 eV between those cases, r²SCAN+rVV10 had the right sign in 8, and was off by 0.63 eV (39%) on average. Most of the references rest on desorption peaks with an assumed prefactor, and are uncertain by about 15%. The largest misses, on diamond, are each for one mechanism. RPBE has no dispersion term, so can put a state that dispersion binds, as it does a large adsorbed molecule, far too high. The methods' agreement is therefore also counted without it."], "members": [{"member": "Ge, at neighbouring atoms of two dimers in one row (Ge–Cl and Ge–H)", "r²SCAN+rVV10": 1.39, "HSE06-D3(BJ)": 1.38, "rev-vdW-DF2": 1.16, "RPBE": 1.2}, {"member": "Si, at neighbouring atoms of two dimers in one row (Si–Cl and Si–H)", "note": "The path rises with no saddle."}, {"member": "Si₀.₂₅Ge₀.₇₅, at neighbouring atoms of two dimers in one row (Si–Cl and Si–H)", "note": "Its own record lists a doubt. Its saddle is very loose, or another motion's.", "r²SCAN+rVV10": 2.39, "HSE06-D3(BJ)": 2.27, "rev-vdW-DF2": 2.16, "RPBE": 2.13}, {"member": "Si₀.₅Ge₀.₅, at neighbouring atoms of two dimers in one row (Si–Cl and Si–H)", "note": "The path rises with no saddle."}, {"member": "Si₀.₇₅Ge₀.₂₅, at neighbouring atoms of two dimers in one row (Si–Cl and Si–H)", "note": "The path rises with no saddle."}], "agreement": {"margin": 0.03, "all methods but RPBE": {"on_each_member's_sign": {"agree": 2, "disagree": 0}, "on_each_pair's_order": {"agree": 1, "disagree": 0}}, "all methods": {"on_each_member's_sign": {"agree": 2, "disagree": 0}, "on_each_pair's_order": {"agree": 1, "disagree": 0}}, "HSE06-D3(BJ) against r²SCAN+rVV10": {"on_each_member's_sign": {"agree": 2, "disagree": 0}, "on_each_pair's_order": {"agree": 1, "disagree": 0}, "mean_difference": -0.065, "mean_absolute_difference_as_percent_of_the_mean_size": 3.4, "mean_absolute_difference_in_changes_between_members_as_percent_of_their_mean_size": 11.0}, "rev-vdW-DF2 against r²SCAN+rVV10": {"on_each_member's_sign": {"agree": 2, "disagree": 0}, "on_each_pair's_order": {"agree": 1, "disagree": 0}, "mean_difference": -0.23, "mean_absolute_difference_as_percent_of_the_mean_size": 12.2, "mean_absolute_difference_in_changes_between_members_as_percent_of_their_mean_size": 0.0}, "RPBE against r²SCAN+rVV10": {"on_each_member's_sign": {"agree": 2, "disagree": 0}, "on_each_pair's_order": {"agree": 1, "disagree": 0}, "mean_difference": -0.225, "mean_absolute_difference_as_percent_of_the_mean_size": 11.9, "mean_absolute_difference_in_changes_between_members_as_percent_of_their_mean_size": 7.0}}}, {"quantity": "the largest rise on the whole way from the reactants to the products, any desorption included, in eV", "methods_and_checks": ["Plane-wave PAW DFT on slabs in the DFT code, with no zero-point terms. A learned potential proposed the structures, r²SCAN+rVV10 converged them, and any other method is a single point on those. This sort of step missed our check against measurements. Against 6 measured barriers to the desorption of H₂ from Si, Ge and diamond, and of HCl and HBr from Ge, with zero-point terms added and the lowest of our mechanisms for each, r²SCAN+rVV10 was off by 0.33 eV on average (15% of their mean size), and too high in 4. On the same structures the error was 0.34 eV (15%) in HSE06-D3(BJ), 0.43 eV (19%) in rev-vdW-DF2, 0.49 eV (21%) in RPBE. Of 8 differences over 0.3 eV between those cases, r²SCAN+rVV10 had the right sign in 8, and was off by 0.63 eV (39%) on average. Most of the references rest on desorption peaks with an assumed prefactor, and are uncertain by about 15%. The largest misses, on diamond, are each for one mechanism. RPBE has no dispersion term, so can put a state that dispersion binds, as it does a large adsorbed molecule, far too high. The methods' agreement is therefore also counted without it."], "members": [{"member": "Ge, at neighbouring atoms of two dimers in one row (Ge–Cl and Ge–H)", "r²SCAN+rVV10": 1.78, "HSE06-D3(BJ)": 1.71, "rev-vdW-DF2": 1.45, "RPBE": 1.2}, {"member": "Si, at neighbouring atoms of two dimers in one row (Si–Cl and Si–H)", "note": "No saddle was found.", "r²SCAN+rVV10": 2.8, "HSE06-D3(BJ)": 2.67, "rev-vdW-DF2": 2.35, "RPBE": 2.03}, {"member": "Si₀.₂₅Ge₀.₇₅, at neighbouring atoms of two dimers in one row (Si–Cl and Si–H)", "note": "Its own record lists a doubt.", "r²SCAN+rVV10": 2.7, "HSE06-D3(BJ)": 2.59, "rev-vdW-DF2": 2.41, "RPBE": 2.13}, {"member": "Si₀.₅Ge₀.₅, at neighbouring atoms of two dimers in one row (Si–Cl and Si–H)", "note": "No saddle was found.", "r²SCAN+rVV10": 2.68, "HSE06-D3(BJ)": 2.57, "rev-vdW-DF2": 2.41, "RPBE": 2.06}, {"member": "Si₀.₇₅Ge₀.₂₅, at neighbouring atoms of two dimers in one row (Si–Cl and Si–H)", "note": "No saddle was found.", "r²SCAN+rVV10": 2.68, "HSE06-D3(BJ)": 2.56, "rev-vdW-DF2": 2.43, "RPBE": 2.09}], "agreement": {"margin": 0.03, "all methods but RPBE": {"on_each_member's_sign": {"agree": 5, "disagree": 0}, "on_each_pair's_order": {"agree": 4, "disagree": 3, "too_close_to_tell": 3}}, "all methods": {"on_each_member's_sign": {"agree": 5, "disagree": 0}, "on_each_pair's_order": {"agree": 4, "disagree": 3, "too_close_to_tell": 3}}, "HSE06-D3(BJ) against r²SCAN+rVV10": {"on_each_member's_sign": {"agree": 5, "disagree": 0}, "on_each_pair's_order": {"agree": 7, "disagree": 0, "too_close_to_tell": 3}, "mean_difference": -0.108, "mean_absolute_difference_as_percent_of_the_mean_size": 4.3, "mean_absolute_difference_in_changes_between_members_as_percent_of_their_mean_size": 6.3}, "rev-vdW-DF2 against r²SCAN+rVV10": {"on_each_member's_sign": {"agree": 5, "disagree": 0}, "on_each_pair's_order": {"agree": 4, "disagree": 3, "too_close_to_tell": 3}, "mean_difference": -0.318, "mean_absolute_difference_as_percent_of_the_mean_size": 12.6, "mean_absolute_difference_in_changes_between_members_as_percent_of_their_mean_size": 22.3}, "RPBE against r²SCAN+rVV10": {"on_each_member's_sign": {"agree": 5, "disagree": 0}, "on_each_pair's_order": {"agree": 4, "disagree": 2, "too_close_to_tell": 4}, "mean_difference": -0.626, "mean_absolute_difference_as_percent_of_the_mean_size": 24.8, "mean_absolute_difference_in_changes_between_members_as_percent_of_their_mean_size": 21.4}}}, {"quantity": "the reaction energy, in eV", "methods_and_checks": ["Plane-wave PAW DFT on slabs in the DFT code, with no zero-point terms. A learned potential proposed the structures, r²SCAN+rVV10 converged them, and any other method is a single point on those. This sort of step missed our check against measurements. Against 6 measured barriers to the desorption of H₂ from Si, Ge and diamond, and of HCl and HBr from Ge, with zero-point terms added and the lowest of our mechanisms for each, r²SCAN+rVV10 was off by 0.33 eV on average (15% of their mean size), and too high in 4. On the same structures the error was 0.34 eV (15%) in HSE06-D3(BJ), 0.43 eV (19%) in rev-vdW-DF2, 0.49 eV (21%) in RPBE. Of 8 differences over 0.3 eV between those cases, r²SCAN+rVV10 had the right sign in 8, and was off by 0.63 eV (39%) on average. Most of the references rest on desorption peaks with an assumed prefactor, and are uncertain by about 15%. The largest misses, on diamond, are each for one mechanism. RPBE has no dispersion term, so can put a state that dispersion binds, as it does a large adsorbed molecule, far too high. The methods' agreement is therefore also counted without it."], "members": [{"member": "Ge, at neighbouring atoms of two dimers in one row (Ge–Cl and Ge–H)", "r²SCAN+rVV10": 1.78, "HSE06-D3(BJ)": 1.71, "rev-vdW-DF2": 1.45, "RPBE": 1.13}, {"member": "Si, at neighbouring atoms of two dimers in one row (Si–Cl and Si–H)", "r²SCAN+rVV10": 2.8, "HSE06-D3(BJ)": 2.67, "rev-vdW-DF2": 2.35, "RPBE": 2.03}, {"member": "Si₀.₂₅Ge₀.₇₅, at neighbouring atoms of two dimers in one row (Si–Cl and Si–H)", "note": "Its own record lists a doubt.", "r²SCAN+rVV10": 2.7, "HSE06-D3(BJ)": 2.59, "rev-vdW-DF2": 2.41, "RPBE": 2.08}, {"member": "Si₀.₅Ge₀.₅, at neighbouring atoms of two dimers in one row (Si–Cl and Si–H)", "r²SCAN+rVV10": 2.68, "HSE06-D3(BJ)": 2.57, "rev-vdW-DF2": 2.41, "RPBE": 2.06}, {"member": "Si₀.₇₅Ge₀.₂₅, at neighbouring atoms of two dimers in one row (Si–Cl and Si–H)", "r²SCAN+rVV10": 2.68, "HSE06-D3(BJ)": 2.56, "rev-vdW-DF2": 2.43, "RPBE": 2.09}], "agreement": {"margin": 0.03, "all methods but RPBE": {"on_each_member's_sign": {"agree": 5, "disagree": 0}, "on_each_pair's_order": {"agree": 4, "disagree": 3, "too_close_to_tell": 3}}, "all methods": {"on_each_member's_sign": {"agree": 5, "disagree": 0}, "on_each_pair's_order": {"agree": 4, "disagree": 3, "too_close_to_tell": 3}}, "HSE06-D3(BJ) against r²SCAN+rVV10": {"on_each_member's_sign": {"agree": 5, "disagree": 0}, "on_each_pair's_order": {"agree": 7, "disagree": 0, "too_close_to_tell": 3}, "mean_difference": -0.108, "mean_absolute_difference_as_percent_of_the_mean_size": 4.3, "mean_absolute_difference_in_changes_between_members_as_percent_of_their_mean_size": 6.3}, "rev-vdW-DF2 against r²SCAN+rVV10": {"on_each_member's_sign": {"agree": 5, "disagree": 0}, "on_each_pair's_order": {"agree": 4, "disagree": 3, "too_close_to_tell": 3}, "mean_difference": -0.318, "mean_absolute_difference_as_percent_of_the_mean_size": 12.6, "mean_absolute_difference_in_changes_between_members_as_percent_of_their_mean_size": 22.3}, "RPBE against r²SCAN+rVV10": {"on_each_member's_sign": {"agree": 5, "disagree": 0}, "on_each_pair's_order": {"agree": 4, "disagree": 2, "too_close_to_tell": 4}, "mean_difference": -0.65, "mean_absolute_difference_as_percent_of_the_mean_size": 25.7, "mean_absolute_difference_in_changes_between_members_as_percent_of_their_mean_size": 18.9}}}]}